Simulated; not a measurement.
{"series": "On fluorinated monoclinic ZrO₂(-111), with 18.0 F per nm², a reagent hands one NMe₂ to one Zr atom, and leaves with one of the surface's halogen atoms", "what_changes": "the reagent", "about": "These values are gathered from the members' own records, and the series may have further members that aren't given here. A pair of members is compared in the methods that have both. The methods disagree on it if two put it in opposite orders, each by more than any stated margin, and it's otherwise too close to tell if one is within that margin. Signs are counted likewise. A percentage is null where the mean size is within the margin. Agreement between methods doesn't show that they're right.", "quantities": [{"quantity": "the saddle's energy from the gas, in eV", "methods_and_checks": ["A model of a step in thermal atomic layer etching. Materials and reagents are varied systematically, so this pair needn't be a known or workable etch. A star marks what is bound to the surface. Each gas is the one written molecule, though some would condense or form dimers, as those of Al and Ga do strongly. Plane-wave PAW DFT on slabs in the DFT code, with no zero-point terms. A learned potential proposed the structures, r²SCAN+rVV10 converged them, and any other method is a single point on those. This sort missed our check against the temperatures at which chlorosilanes begin to exchange Cl for F on fluoride powders, which tests only an order. Over 14 cases, the path's highest point over the free reagent in r²SCAN+rVV10 put 16 of 22 like pairs (73%) in the measured order, where the mark was 75% and chance gives 50%. No other reagent or sort of surface was tested. Si(CH₃)₄, which doesn't react, lay above SiCl₄ on 5 of the 5 fluorides that have both values, where the mark was 5 of 6. No single step's measured barrier was found. RPBE has no dispersion term, so can put a state that dispersion binds, as it does a large adsorbed molecule, far too high. The methods' agreement is therefore also counted without it. A search with twice the effort and another seed led DFT to a highest saddle or a product over 0.1 eV lower in 8 of 28 repeated cases (by up to 1.19 eV), and to another sort of outcome in 3. On bare oxides alone, it found a lower one in 4 of 7. "], "members": [{"member": "Ga(NMe₂)₃", "note": "F* + Ga(NMe₂)₃ → NMe₂* + GaF(NMe₂)₂. NMe₂ is dimethylamide. Ga goes to a terminal F of the same Zr atom. The Ga–F bond is already made at the path's start, and its forming may have a barrier. In r²SCAN+rVV10 this path's own products lie 0.9 eV above the saddle. No path was converged up to one of its minima, so a higher saddle may lie there. It's on the prepared surface, which can rebuild to a lower form. Its own record lists a doubt. ", "r²SCAN+rVV10": -0.51, "HSE06-D3(BJ)": -0.72, "rev-vdW-DF2": -0.45, "RPBE": 0.52}, {"member": "Si(CH₃)₃(NMe₂)", "note": "F* + Si(CH₃)₃(NMe₂) → NMe₂* + SiF(CH₃)₃. NMe₂ is dimethylamide. Si goes to a terminal F of the same Zr atom. No path was converged up to one of its minima, so a higher saddle may lie there. It's on the prepared surface, which can rebuild to a lower form. Its own record lists a doubt.", "r²SCAN+rVV10": 0.53, "HSE06-D3(BJ)": 0.48, "rev-vdW-DF2": 0.61, "RPBE": 1.86}], "agreement": {"margin": 0.03, "all methods but RPBE": {"on_each_member's_sign": {"agree": 2, "disagree": 0}, "on_each_pair's_order": {"agree": 1, "disagree": 0}}, "all methods": {"on_each_member's_sign": {"agree": 1, "disagree": 1}, "on_each_pair's_order": {"agree": 1, "disagree": 0}}, "HSE06-D3(BJ) against r²SCAN+rVV10": {"on_each_member's_sign": {"agree": 2, "disagree": 0}, "on_each_pair's_order": {"agree": 1, "disagree": 0}, "mean_difference": -0.13, "mean_absolute_difference_as_percent_of_the_mean_size": 25.0, "mean_absolute_difference_in_changes_between_members_as_percent_of_their_mean_size": 15.4}, "rev-vdW-DF2 against r²SCAN+rVV10": {"on_each_member's_sign": {"agree": 2, "disagree": 0}, "on_each_pair's_order": {"agree": 1, "disagree": 0}, "mean_difference": 0.07, "mean_absolute_difference_as_percent_of_the_mean_size": 13.5, "mean_absolute_difference_in_changes_between_members_as_percent_of_their_mean_size": 1.9}, "RPBE against r²SCAN+rVV10": {"on_each_member's_sign": {"agree": 1, "disagree": 1}, "on_each_pair's_order": {"agree": 1, "disagree": 0}, "mean_difference": 1.18, "mean_absolute_difference_as_percent_of_the_mean_size": 226.9, "mean_absolute_difference_in_changes_between_members_as_percent_of_their_mean_size": 28.8}}}, {"quantity": "the reaction energy, in eV", "methods_and_checks": ["A model of a step in thermal atomic layer etching. Materials and reagents are varied systematically, so this pair needn't be a known or workable etch. A star marks what is bound to the surface. Each gas is the one written molecule, though some would condense or form dimers, as those of Al and Ga do strongly. Plane-wave PAW DFT on slabs in the DFT code, with no zero-point terms. A learned potential proposed the structures, r²SCAN+rVV10 converged them, and any other method is a single point on those. This sort missed our check against the temperatures at which chlorosilanes begin to exchange Cl for F on fluoride powders, which tests only an order. Over 14 cases, the path's highest point over the free reagent in r²SCAN+rVV10 put 16 of 22 like pairs (73%) in the measured order, where the mark was 75% and chance gives 50%. No other reagent or sort of surface was tested. Si(CH₃)₄, which doesn't react, lay above SiCl₄ on 5 of the 5 fluorides that have both values, where the mark was 5 of 6. No single step's measured barrier was found. RPBE has no dispersion term, so can put a state that dispersion binds, as it does a large adsorbed molecule, far too high. The methods' agreement is therefore also counted without it. A search with twice the effort and another seed led DFT to a highest saddle or a product over 0.1 eV lower in 8 of 28 repeated cases (by up to 1.19 eV), and to another sort of outcome in 3. On bare oxides alone, it found a lower one in 4 of 7. "], "members": [{"member": "Ga(NMe₂)₃", "note": "F* + Ga(NMe₂)₃ → NMe₂* + GaF(NMe₂)₂. NMe₂ is dimethylamide. It's on the prepared surface, which can rebuild to a lower form. The surface after is in the lowest form that was found with the ligand on that atom, and not the path's own. Its own record lists a doubt.", "r²SCAN+rVV10": 0.24, "rev-vdW-DF2": 0.18, "RPBE": 0.34, "HSE06-D3(BJ)": 0.12, "ωB97M-V": 0.29}, {"member": "Si(CH₃)₃(NMe₂)", "note": "F* + Si(CH₃)₃(NMe₂) → NMe₂* + SiF(CH₃)₃. NMe₂ is dimethylamide. It's on the prepared surface, which can rebuild to a lower form. The surface after is in the lowest form that was found with the ligand on that atom, and not the path's own. Its own record lists a doubt.", "r²SCAN+rVV10": -0.14, "rev-vdW-DF2": -0.15, "RPBE": 0.05, "HSE06-D3(BJ)": -0.21, "ωB97M-V": -0.07}], "agreement": {"margin": 0.03, "all methods but RPBE": {"on_each_member's_sign": {"agree": 2, "disagree": 0}, "on_each_pair's_order": {"agree": 1, "disagree": 0}}, "all methods": {"on_each_member's_sign": {"agree": 1, "disagree": 1}, "on_each_pair's_order": {"agree": 1, "disagree": 0}}, "rev-vdW-DF2 against r²SCAN+rVV10": {"on_each_member's_sign": {"agree": 2, "disagree": 0}, "on_each_pair's_order": {"agree": 1, "disagree": 0}, "mean_difference": -0.035, "mean_absolute_difference_as_percent_of_the_mean_size": 18.4, "mean_absolute_difference_in_changes_between_members_as_percent_of_their_mean_size": 13.2}, "HSE06-D3(BJ) against r²SCAN+rVV10": {"on_each_member's_sign": {"agree": 2, "disagree": 0}, "on_each_pair's_order": {"agree": 1, "disagree": 0}, "mean_difference": -0.095, "mean_absolute_difference_as_percent_of_the_mean_size": 50.0, "mean_absolute_difference_in_changes_between_members_as_percent_of_their_mean_size": 13.2}, "ωB97M-V against r²SCAN+rVV10": {"on_each_member's_sign": {"agree": 2, "disagree": 0}, "on_each_pair's_order": {"agree": 1, "disagree": 0}, "mean_difference": 0.06, "mean_absolute_difference_as_percent_of_the_mean_size": 31.6, "mean_absolute_difference_in_changes_between_members_as_percent_of_their_mean_size": 5.3}, "RPBE against r²SCAN+rVV10": {"on_each_member's_sign": {"agree": 1, "disagree": 1}, "on_each_pair's_order": {"agree": 1, "disagree": 0}, "mean_difference": 0.145, "mean_absolute_difference_as_percent_of_the_mean_size": 76.3, "mean_absolute_difference_in_changes_between_members_as_percent_of_their_mean_size": 23.7}}}]}